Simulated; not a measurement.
{"formula": "Sr2Ag4GaSn3", "space_group": "P-4m2", "property": "electric field gradients and quadrupole couplings", "method": {"name": "r²SCAN", "program": "dft", "known_error": "In our tests on 74 crystals, 83 quadrupole couplings of various elements lay typically 10% from the measured ones, and within 25% four times in five, though small ones can be far off."}, "notes": ["The gradients are for atoms at rest. Vzz is the tensor's principal value of largest size. A coupling is the size of eQVzz/h, for the isotope's tabulated quadrupole moment Q (Stone, IAEA, INDC(NDS)-0833, 2021). A site's number counts its element's sites in the structure's order.", "Spin–orbit coupling is left out, which can move the gradients at and beside Sn. In our tests it moved some heavy elements' by next to nothing, and Bi's in Bi₂Se₃ by over half."], "values": {"sites": {"Sr": {"Vzz_1e21_V_per_m2": 2.27, "asymmetry": 0.25, "isotope": "87Sr", "quadrupole_coupling_size_MHz": 16.7, "highest_NQR_line_MHz": 2.77}, "Ag1": {"Vzz_1e21_V_per_m2": -1.15, "asymmetry": 0.0}, "Ag2": {"Vzz_1e21_V_per_m2": -0.86, "asymmetry": 0.0}, "Ag3": {"Vzz_1e21_V_per_m2": 2.77, "asymmetry": 0.5}, "Ga": {"Vzz_1e21_V_per_m2": -4.25, "asymmetry": 0.0, "Vzz_axis": "along c", "isotope": "69Ga", "quadrupole_coupling_size_MHz": 17.6, "highest_NQR_line_MHz": 8.78}, "Sn1": {"Vzz_1e21_V_per_m2": -11.3, "asymmetry": 0.0}, "Sn2": {"Vzz_1e21_V_per_m2": 2.39, "asymmetry": 0.17}}}, "structure": {"cell": {"a": 4.585, "c": 11.677}, "sites": [["Sr", "2g", 0, 0.5, 0.2496], ["Ag", "1a", 0, 0, 0], ["Ag", "1b", 0.5, 0.5, 0], ["Ag", "2g", 0, 0.5, 0.6316], ["Ga", "1c", 0.5, 0.5, 0.5], ["Sn", "1d", 0, 0, 0.5], ["Sn", "2g", 0, 0.5, 0.8647]], "relaxed_in": "r²SCAN", "starting_structure": "a calculated one from the Alexandria database"}, "ground_state": {"method": "r²SCAN", "program": "dft", "energy_above_hull_meV_per_atom": 40, "magnetic_order": "none"}, "notes_on_the_results": {"notes": ["By Löwdin's projections, Ga's p orbital along the axis of Vzz holds 0.90 electrons, and the two across it 0.69 each on average. These counts move charge from anions to cations, so they compare only between sites with like neighbours, and to about 0.03 electron. In our tests such counts followed large changes of a gradient, but not always those of about 10%.", "At Sr, Ag1, Ag2, Ag3, Sn1 and Sn2, a coarser mesh of k-points may change the gradient by up to a quarter, or by 0.04 × 10²¹ V/m² where it is small."]}, "run_times": {"this_property": ["r²SCAN single point with electric field gradients, 2 runs (10 atoms): 24 s (768 k-points) and 27 s (1,620 k-points) on 16 vCPUs (AMD EPYC).", "r²SCAN single point (10 atoms, 384 k-points): 49 s on 4 vCPUs (AMD EPYC).", "Together these used 17 vCPU-minutes."]}}